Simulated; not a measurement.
{"formula": "Rb2Pb2Ge2O7", "space_group": "P-3m1", "property": "relaxed structure and formation energy", "method": {"name": "r²SCAN", "program": "dft", "known_error": "On oxides and halides in our tests, it missed measured formation enthalpies by 0.07 eV per atom and volumes by 1% on average. Its competing phases and elements may have used any of our builds. Put on one zero, their energies agreed within 0.13 meV per atom in nine of ten, but about one magnetic run in fifty ended in another state."}, "notes": ["A learned potential took the relaxation's first steps, and DFT finished it. No distortion of lower symmetry was looked for, except any that an order of spins or orbitals brings, so the crystal may be unstable against one.", "The values with spin–orbit coupling rest on a further run, with no atom moved. All the others leave it out. In our tests on four compounds of Pb, formation energies lay 0.12 eV per atom below measured enthalpies on average without the coupling, and 0.03 below with it.", "The hull is built from a list of measured and predicted phases of these elements, in the same method. Most of those were relaxed by a learned potential and then loosely by DFT, which in a few left the potential's cell as it was.", "Without spin–orbit coupling, which lowers free atoms of Tl, Pb, Bi and Po, the cohesive energy is too high.", "A label such as O1 counts that element's sites, in the structure's order.", "The formation energy is relative to bcc Rb, fcc Pb, diamond Ge and O₂ molecules.", "Our list of phases has no other structure of this formula, so none was compared.", "The gap in r²SCAN is typically 20 to 30% too narrow, by our tests."], "structure": {"cell": {"a": 5.859, "c": 8.13}, "sites": [["Rb", "2d", "1/3", "2/3", 0.4134], ["Pb", "2d", "1/3", "2/3", 0.8822], ["Ge", "2c", 0, 0, 0.2188], ["O", "1a", 0, 0, 0], ["O", "6i", 0.1634, 0.8366, 0.7143]], "relaxed_in": "r²SCAN", "before_relaxation": {"source": "a calculated one, made by putting other elements into a structure from the Materials Project or the Crystallography Open Database and relaxing it with the learned potential PET-OMat", "space_group": "P-3m1", "cell": {"a": 5.958, "c": 8.318}, "sites": [["Rb", "2d", "1/3", "2/3", 0.4138], ["Pb", "2d", "1/3", "2/3", 0.8798], ["Ge", "2c", 0, 0, 0.2169], ["O", "1a", 0, 0, 0], ["O", "6i", 0.1625, 0.8375, 0.715]]}}, "values": {"formation_energy_eV_per_atom": -1.761, "energy_above_hull_meV_per_atom": 0, "cohesive_energy_eV_per_atom": 4.44, "band_gap_eV": 3.67, "gap_is_direct": false, "least_direct_gap_eV": 3.81, "density_g_per_cm3": 5.79, "volume_Å3_per_atom": 18.59, "magnetic_order": "none", "formation_energy_with_spin_orbit_eV_per_atom": -1.726, "band_gap_with_spin_orbit_eV": 3.59, "least_direct_gap_with_spin_orbit_eV": 3.74, "dimensions_of_bonding": 3, "is_polar": false, "nearest_neighbours_Å": {"Ge–O": 1.75, "Pb–O": 2.2, "Rb–O": 2.99}, "neighbours": {"Rb": "9 O (3 at 2.99 and 6 at 3.11 Å)", "Pb": "3 O at 2.20 Å [PbO₃ trigonal pyramid]", "Ge": "4 O (3 at 1.75 and 1 at 1.78 Å) [GeO₄ tetrahedron]", "O1": "2 Ge at 1.78 Å (180° apart)", "O2": "1 Ge at 1.75 Å, 1 Pb at 2.20 Å (Ge–O–Pb 123°) and 3 Rb (1 at 2.99 and 2 at 3.11 Å)"}, "shortest_distances_of_other_pairs_Å": {"Pb–Ge": 3.48, "Ge–Ge": 3.56, "Rb–Rb": 3.66, "Rb–Ge": 3.73, "Rb–Pb": 3.81, "Pb–Pb": 3.89}, "lowest_mixture_of_other_formulas": [{"formula": "Rb2Ge2O5", "space_group": "C2/c", "share_of_atoms": 0.692, "formation_energy_eV_per_atom": -1.907, "structure_is_from": "OQMD"}, {"formula": "PbO", "space_group": "P4/nmm", "share_of_atoms": 0.308, "formation_energy_eV_per_atom": -1.248, "structure_is_from": "the Materials Project"}], "energy_above_that_mixture_meV_per_atom": -57}, "notes_on_the_results": {"notes": ["Through its 3 O, Pb shares corners with 3 Ge. Through its 4 O, Ge shares corners with 3 Pb and 1 Ge (Ge–O–Ge 180°). That count leaves out Rb.", "The relaxed crystal is itself among the listed phases, one from OQMD.", "No moments survive from a start with parallel spins.", "The band gap is indirect, from a point near k = (0.16, 0.16, 0) to K. The least direct gap lies at a point near k = (0.32, 0.32, 0). Here k is in the reciprocal axes of the conventional cell."]}, "run_times": {"relaxation_and_ground_state": ["The learned potential PET-MAD, first guess at the structure, which DFT may not use (13 atoms): 10 s on 4 vCPUs (Intel Xeon).", "r²SCAN single point, 3 runs (13 atoms): from 7 s (48 k-points, spin-polarised) to 9 s (240 k-points) on 4 vCPUs, summing to 23 s.", "r²SCAN relaxation (13 atoms, 48 k-points, 5 steps): 16 s on 4 vCPUs (Intel Xeon).", "r²SCAN single point with band energies, 4 runs (13 atoms, 48 k-points): from 6 s (bands at 17 k-points) to 20 s (bands at 48 k-points) on 4 vCPUs (Intel Xeon), summing to 48 s.", "r²SCAN+SOC single point with band energies (13 atoms, 36 k-points, bands at 13 k-points): 21 s on 4 vCPUs (Intel Xeon 6975P-C).", "Together these used 7.9 vCPU-minutes."]}}